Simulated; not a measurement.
{"formula": "Ba2RuOF6", "space_group": "Cc", "property": "dielectric response", "method": {"name": "r²SCAN perturbation theory, at 0 K", "program": "dft", "known_error": "In our tests against measurements, in r²SCAN, electronic permittivities were typically 5% off (81 crystals)."}, "caution": "Some of these results are doubtful; see the notes after them.", "values": {"static_permittivity": null, "electronic_permittivity": null, "ionic_permittivity": null, "refractive_index": null, "principal_refractive_indices": null, "birefringence": null, "reflectance_below_the_gap": null, "electronic_polarisability_Å3_per_formula_unit": null, "static_permittivity_tensor": null, "electronic_permittivity_tensor": null, "born_charges_e": null, "infrared_active_frequencies_cm-1": null, "permittivity_that_each_adds": null, "other_optical_frequencies_cm-1": null, "highest_polar_longitudinal_frequency_cm-1": null}, "structure": {"cell": {"a": 11.495, "b": 9.312, "c": 7.135, "beta": 125.66}, "sites": [["Ba", "4a", 0, 0.1204, 0], ["Ba", "4a", 0.2012, 0.3312, 0.6565], ["Ru", "4a", 0.3725, 0.0027, 0.5367], ["O", "4a", 0.3669, 0.0388, 0.7821], ["F", "4a", -0.0027, 0.1537, 0.3674], ["F", "4a", 0.0634, 0.4072, 0.1817], ["F", "4a", 0.1783, 0.09, 0.8711], ["F", "4a", 0.2769, 0.1924, 0.3923], ["F", "4a", 0.3175, 0.4612, 0.0513], ["F", "4a", 0.4708, 0.1799, 0.1883]], "relaxed_in": "r²SCAN", "starting_structure": "a guess, made by putting other elements into another crystal's structure, and relaxing or resizing it with learned potentials"}, "ground_state": {"method": "r²SCAN", "program": "dft", "energy_above_hull_meV_per_atom": 6, "magnetic_order": "none"}, "notes_on_the_results": {"notes": ["The k-mesh may be coarse for the vibrations. It wasn't refined further, since a small error in their forces would change the static permittivity by under 4%.", "The numbers that follow are only as calculated, and are too unsure to count as results. In r²SCAN the least direct gap is only 0.18 eV, under our limit of 0.3 eV, below which the response to a field may not be converged.", "Electronic permittivity ε∞, with the ions held: 2.73 along b, and from 2.73 to 403.28 in the plane of a and c, with a mean of 136.25. Well below the gap and above the vibrations, the mean gives a refractive index of 11.673, and the birefringence is 18.429. The least direct gap is only 0.18 eV in r²SCAN, whose gaps are usually too narrow, so the electronic permittivity and the figures that grow with it may be too large. In our tests r²SCAN's ε∞ was 7% above measurement in GaAs, but 29% in Cu₂O, whose band edge has d states.", "Born charges in e, as means over directions, with their range over an element's sites: Ba +2.65 to +2.78, Ru +3.55, O −1.71, F −1.52 to −0.75.", "Static permittivity, with the ions free and the cell held: 10.8 along b, and from 9.39 to 416 in the plane of a and c, with a mean of 145. Of the 9.19 that the ions add to the mean permittivity, 1.13 comes from the vibration at 454 cm⁻¹ (kinetic energy 94% F) and 0.93 from that at 78 cm⁻¹ (54% Ba, 21% F and 21% Ru). The lowest vibration that adds 0.1 or more is at 63 cm⁻¹ (89% Ba), and adds 0.14. The polar vibrations' mean frequency, weighted by what each adds and taken over inverse squares, is 120 cm⁻¹.", "Optical vibrations at Γ, without the longitudinal shift, run from 63 to 799 cm⁻¹, and number 57. The lowest optical vibration's kinetic energy is 89% Ba, and the highest one's 99% O. With the field that a long polar wave brings, the highest frequency in any direction is 799 cm⁻¹.", "The remaining notes are on the crystal's structure and ground state.", "In r²SCAN, a gap as narrow as this crystal's is often half the real one, or less."]}, "run_times": {"this_property": ["r²SCAN DFPT Γ-point phonons, permittivity and Born charges with their ground state (20 atoms, 120 k-points, 800-point k-mesh for the field's response in a reduced basis): 82 min on 32 vCPUs (Intel Xeon).", "r²SCAN DFPT permittivity and Born charges with their ground state (20 atoms, 540 k-points, 2,900-point k-mesh for the density and further k-points of its own for the field's response): 66 min on 32 vCPUs (Intel Xeon).", "Together these used 79 vCPU-hours."]}}